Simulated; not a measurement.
{"formula": "RaCeCl4", "space_group": "C2/c", "property": "band gap", "method": {"name": "HSE06, without phonons or spin–orbit coupling", "program": "dft", "known_error": "We have no test on such magnets, and in our tests on 44 magnetic insulators of 3d metals HSE06 missed the measured gap by 0.7 eV on average."}, "notes": ["Whether the gap is direct is judged in the zone of the magnetic cell, which is twice as large as the crystal's primitive cell and folds its bands.", "Spin–orbit coupling, which is left out, splits a partly filled f shell, and may change this gap markedly.", "The remaining notes are on the crystal's structure and ground state.", "Nearly all the compounds of Ra from which the hull is built are copies of like elements' compounds, so a missing competing phase is likelier than usual.", "r²SCAN+U can choose the wrong magnetic order, or give one to a crystal that really has none."], "caution": "The crystal's structure or ground state is in some doubt; see the notes after the results.", "structure": {"cell": {"a": 9.498, "b": 13.689, "c": 6.869, "beta": 122.25}, "sites": [["Ra", "4e", 0, 0.1382, 0.25], ["Ce", "4e", 0, 0.5041, 0.25], ["Cl", "8f", 0.1103, 0.3314, 0.5716], ["Cl", "8f", 0.2094, 0.0587, 0.7785]], "relaxed_in": "r²SCAN+U (U = 1 eV on Ce)", "starting_structure": "a guess, made by putting other elements into another crystal's structure, with its cell estimated from like compounds, by learned potentials and a fit to DFT's volumes"}, "values": {"band_gap_eV": 0.99, "gap_type": "indirect, but nearly direct", "least_direct_gap_eV": 1.01, "band_gap_with_spin_orbit_eV": null, "sizes_of_the_largest_moments_within_atomic_spheres_μB": {"Ce": 1.03}}, "ground_state": {"method": "r²SCAN+U", "program": "dft", "energy_above_hull_meV_per_atom": 0, "band_gap_eV": 0.08, "band_gap_with_spin_orbit_eV": 0.08, "magnetic_order": "antiferromagnetic", "kind_of_order_is_decided_in_this_method": false}, "notes_on_the_results": {"notes": ["HSE06 with spin–orbit coupling isn't set up here for magnets. The change that the coupling makes in r²SCAN+U would leave a gap of 0.99 eV, but what it does to this partly filled shell there needn't hold in HSE06.", "The remaining notes are on the crystal's structure and ground state.", "The lowest calculated mixture of competing phases rests on the fitted energy of Ce, with which that metal's compounds are usually off by 0.1 eV for each of its atoms, and seldom by over 0.3. Alloys and other metal-rich compounds of Ce are left out in r²SCAN+U, and one of them might lower the mixture.", "The magnetic order is undecided, since the lowest states are too close to rank with confidence."]}, "run_times": {"this_property": ["HSE06 single point with band energies, 3 runs (24 atoms, 8 k-points, spin-polarised): from 89 min to 1.9 h (both of those: bands at 1 k-point) on 32 vCPUs (Intel Xeon), summing to 5.3 h.", "PBEsol+U single point, with its SCF unconverged (24 atoms, 4 k-points, spin-polarised): 17 min on 4 vCPUs (Intel Xeon).", "PBEsol+U single point, with its SCF unconverged (24 atoms, 4 k-points, spin-polarised): 6.5 min on 16 vCPUs (Intel Xeon).", "PBEsol+U single point (24 atoms, 4 k-points, spin-polarised): 3.9 min on 16 vCPUs (Intel Xeon).", "PBEsol+U single point (24 atoms, 4 k-points, spin-polarised): 1.9 min on 4 vCPUs (Intel Xeon).", "PBEsol+U search for the lowest filling of the orbitals (24 atoms, 4 k-points, spin-polarised, light settings): 4.5 min on 4 vCPUs (Intel Xeon).", "Together these used 174 vCPU-hours."]}}